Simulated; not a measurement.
{"formula": "SnSe", "space_group": "Pnma", "property": "barrier to an ion's migration", "of": {"ion": "Se", "charge": -2, "mechanism": "vacancy", "path": "the easiest that leads in all three directions"}, "method": {"name": "r²SCAN+rVV10 in a supercell, on paths from nudged elastic bands in the learned potential PET-MAD", "program": "The DFT code, with UPET 0.3.1 and ASE 3.30 for the paths", "known_error": "For doubly charged ions in crystals without moments we have compared only four barriers with measurements, which plain r²SCAN missed by 0.1 to 0.3 eV, three of them too low."}, "notes": ["The barrier is the least energy, above the lowest form of one isolated vacancy, at which the hops that were found join into one network in three directions. The energy to make the vacancy, its binding to other defects, and zero-point motion are left out.", "The potential's own values come from structures that the learned potential PET-MAD relaxed and DFT didn't. The potential was trained on r²SCAN, and has no notion of charge.", "The search follows a limited number of forms and hops, and can miss a lower path.", "Fixed settings of the search for hops, unless a run says otherwise: BFGS relaxes the defect's forms to 0.015 eV/Å or for 150 steps, whichever comes first. A band starts with 5 to 9 images between its ends, and has springs of 1 eV/Å² and the improved tangent. FIRE moves it to 0.3 eV/Å or for 25 steps, and then, with its top image climbing and looser limits for the others, to 0.04 eV/Å or for 80 steps. A band that passes a resting place is split there. A top image that hasn't settled is then moved on its own, by BFGS. A hop is given up if its ends relax to other places, if over 0.12 eV/Å is left on its top image, or if an atom jumps over 2.2 Å between images. In a larger cell BFGS relaxes each form and saddle to 0.01 eV/Å or for 110 steps, with a saddle kept from moving along its band. Any band still running 120 minutes into the search is stopped, and so is any relaxation at 180 minutes.", "Fixed settings of DFT's correction of a hop: it takes up to 10 quasi-Newton steps, which start from the potential's force constants and move no atom over 0.2 Å. They end once the next is predicted to change the energy by under 0.02 eV, or 0.06 after the last that is allowed, and that change is added. A saddle whose first forces reach 0.15 eV/Å (rms) is also tested by a step off it, if any step is left.", "The values leave out spin–orbit coupling."], "caution": "Some of these results are doubtful; see the notes after them.", "values": {"barrier_in_all_three_directions_eV": 1.17, "hops_calculated_in_DFT": [{"between": "two Se sites", "length_Å": 3.96, "saddle_above_the_lowest_form_eV": 1.17}], "neighbours_of_the_moving_ion": {"at_the_limiting_saddle": "3 Sn at 2.69 to 2.78 Å and 2 Se at 3.54 to 3.92 Å", "nearest_other_atom_there": "Sn at 3.78 Å", "nearest_Sn_there_had_they_not_moved": "2.29 to 2.80 Å", "nearest_Sn_when_it_is_on_its_lattice_site": "3 at 2.77 Å"}, "by_the_learned_potential_alone": {"barrier_in_all_three_directions_without_size_correction_eV": null, "energies_along_the_limiting_hop_without_size_correction_eV": [0.0, 0.05, 0.38, 0.91, 1.16, 1.03, 0.69, 0.29, 0.02], "limiting_hop_bows_by_Å": 0.5}}, "structure": {"cell": {"a": 11.528, "b": 4.121, "c": 4.577}, "sites": [["Sn", "4c", 0.1179, 0.25, 0.1162], ["Se", "4c", 0.3536, 0.25, 0.0145]], "relaxed_in": "r²SCAN+rVV10", "starting_structure": "a calculated one from the Materials Project"}, "ground_state": {"method": "r²SCAN+rVV10", "program": "dft", "energy_above_hull_meV_per_atom": 0, "magnetic_order": "none"}, "notes_on_the_results": {"notes": ["The supercell has 64 atoms and repeats every 12.3 Å, with the crystal's lattice held. The vacancy is made by removing Se²⁻, against a uniform background charge, so no polaron goes with it.", "The path passes a resting place that DFT didn't calculate, and that the potential, on a structure that it alone relaxed, puts within 0.24 eV of the lowest form. If DFT had it lower than that form, the barrier would be higher by the difference. The path also needs 1 other kind of hop, with a lower saddle, which this calculation left to the potential.", "The barrier isn't corrected for the strain between the defect and its periodic copies, which is often worth 0.1 eV. The potential's correction, from a cell of 320 atoms (22.1 Å), wasn't applied, since its energies, on structures that it relaxed and DFT didn't, shift there against each other by up to 0.32 eV, which is more than strain would explain, so the cell's size may matter more than usual. By a sum over point charges, the charge's interaction with its copies makes the barrier too high by about 0.4 eV divided by the static permittivity, which wasn't calculated.", "On the potential's vacancy and saddle, r²SCAN+rVV10 found forces of 0.09 eV/Å (rms). Relaxing them in r²SCAN+rVV10 moved atoms by up to 0.20 Å. That took 1 step for the vacancy and 1 step for the saddle.", "The easiest path, which crosses the crystal in the bc plane, takes 0.67 eV with a size correction, by a calculation that rests partly on structures which only the potential relaxed.", "The potential's own barrier has no value, since the top of a hop that may decide the barrier changes from 1.16 to 1.48 eV between supercells of 64 and 320 atoms. Taken as they stand, its energies give 1.16 eV in this supercell. To the potential this lattice is squeezed, with a mean pressure of 0.8 GPa, which can shift its own values.", "In the supercell the potential has 0.61 eV for the saddle that limits its own easiest path, and on the same structures, with no atom moved, a second potential, PET-OMat, has 0.59 eV.", "The remaining notes are on the crystal's structure and ground state.", "At its size, the gap in r²SCAN+rVV10 is typically 20 to 40% too narrow, by our tests, and can be under half the real one."]}, "run_times": {"this_property": ["The learned potential PET-MAD, relaxations and nudged elastic bands for a vacancy's hops (63 atoms, at least 4 paths, minima and saddles relaxed again with 319 atoms): 1.9 min on 16 vCPUs (Intel Xeon).", "The learned potential PET-MAD, finite-difference Hessian to precondition DFT's steps, 2 runs (63 atoms): 34 to 41 s each on 4 vCPUs (AMD EPYC).", "r²SCAN+rVV10 single point, 4 runs (63 atoms, 1 k-point, charged cell): 55 to 68 s each on 4 vCPUs (Intel Xeon), summing to 4.1 min.", "Together these used 52 vCPU-minutes."]}}